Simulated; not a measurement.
{"formula": "Ba2SrO3", "space_group": "Fddd", "property": "Seebeck coefficient against doping and temperature", "of": {"carriers": "electrons"}, "method": {"name": "Boltzmann equation at a constant relaxation time, on HSE06's bands with spin–orbit coupling, as our own script fitted them to its levels and r²SCAN's", "program": "The DFT code and BoltzTraP2 26.3.1", "known_error": "In our only tests with gaps over 1 eV in r²SCAN, on three oxides and TiCoSb, whose gaps reach 2.2 eV, it fell short of all 14 measured coefficients, typically by a third. Our checks add no k-points between the lines that a note describes, so a value can occasionally be off by several times what they show, above all where many bands cross near an edge, as in a supercell."}, "notes": ["Each mass is that of one parabolic band with as many electrons and the same conductivity or Seebeck coefficient.", "The values without an axis are for grains of all orientations side by side.", "While one sign of carrier conducts, the coefficient depends on how the relaxation time changes with energy, and not on its length. The second set of values has scattering in proportion to the density of states, which in doped crystals missed measurements by more, nearly always falling short, and sometimes had the wrong sign.", "The highest power factor is sought among the dopings of 10¹⁷ to 10²¹ per cm³ that give the coefficient the carriers' own sign, and leave the Fermi level within 0.5 eV of the gap.", "Doping only moves the Fermi level in the static crystal's bands, which is crude at 10²¹ per cm³. Phonon drag and polarons are left out, and whether the crystal can be so doped or so heated isn't calculated.", "The remaining notes are on the crystal's structure and ground state.", "The gap in r²SCAN is typically 20 to 30% too narrow, by our tests."], "structure": {"origin_choice": 2, "cell": {"a": 7.67, "b": 10.831, "c": 22.971}, "sites": [["Ba", "16g", 0.125, 0.125, 0.0405], ["Ba", "16g", 0.125, 0.125, 0.3771], ["Sr", "16g", 0.125, 0.125, 0.5422], ["O", "16e", 0.3887, 0.125, 0.125], ["O", "32h", 0.1187, 0.3687, 0.7116]], "relaxed_in": "r²SCAN", "starting_structure": "a calculated one from the Alexandria database"}, "values": {"net_doping_per_cm3": [1e+18, 1e+19, 1e+20, 1e+21], "seebeck_coefficient_microvolt_per_K": {"300 K": [-516, -320, -140, -32], "600 K": [-605, -407, -216, -62], "900 K": [-654, -456, -261, -91]}, "seebeck_coefficient_with_scattering_by_density_of_states_microvolt_per_K": {"300 K": [-472, -277, -106, -20], "600 K": [-560, -363, -175, -42], "900 K": [-610, -413, -220, -64]}, "seebeck_coefficient_by_axis_microvolt_per_K": {"a": {"300 K": [-517, -320, -141, -37], "600 K": [-607, -409, -218, -71], "900 K": [-660, -462, -267, -100]}, "b": {"300 K": [-516, -320, -140, -31], "600 K": [-605, -408, -216, -58], "900 K": [-653, -455, -260, -85]}, "c": {"300 K": [-516, -320, -140, -27], "600 K": [-602, -404, -212, -57], "900 K": [-650, -451, -256, -87]}}, "conductivity_over_relaxation_time_1e18_per_ohm_m_s": {"300 K": [0.055, 0.55, 5.4, 50], "600 K": [0.054, 0.54, 5.4, 49], "900 K": [0.052, 0.52, 5.2, 47]}, "conductivity_over_relaxation_time_by_axis_1e18_per_ohm_m_s": {"a": {"300 K": [0.055, 0.55, 5.5, 53], "600 K": [0.055, 0.55, 5.4, 53], "900 K": [0.054, 0.54, 5.4, 52]}, "b": {"300 K": [0.055, 0.55, 5.4, 52], "600 K": [0.054, 0.54, 5.4, 49], "900 K": [0.053, 0.52, 5.2, 47]}, "c": {"300 K": [0.055, 0.55, 5.4, 46], "600 K": [0.053, 0.53, 5.3, 44], "900 K": [0.051, 0.51, 5.0, 43]}}, "fermi_level_above_the_conduction_band_bottom_eV": {"300 K": [-0.09, -0.03, 0.06, 0.29], "600 K": [-0.23, -0.11, 0.02, 0.29], "900 K": [-0.4, -0.22, -0.03, 0.28]}, "conductivity_mass_in_electron_masses": {"300 K": [0.51, 0.51, 0.52, 0.56], "600 K": [0.52, 0.52, 0.53, 0.58], "900 K": [0.54, 0.54, 0.54, 0.6]}, "seebeck_mass_in_electron_masses": {"300 K": [1.2, 1.2, 1.2, 1.1], "600 K": [1.2, 1.2, 1.2, 1.1], "900 K": [1.2, 1.2, 1.2, 1.1]}, "highest_power_factor_over_relaxation_time_1e10_W_per_m_K2_s": {"300 K": 11, "600 K": 29, "900 K": 47}, "doping_at_that_power_factor_per_cm3": {"300 K": 1e+20, "600 K": 3e+20, "900 K": 4e+20}, "seebeck_coefficient_at_that_power_factor_microvolt_per_K": {"300 K": -133, "600 K": -144, "900 K": -152}, "gap_of_these_bands_eV": 3.63}, "ground_state": {"method": "r²SCAN", "program": "dft", "energy_above_hull_meV_per_atom": 19, "magnetic_order": "none"}, "notes_on_the_results": {"notes": ["The bands are r²SCAN's, corrected by a fit to HSE06's own levels at 34 k-points. Near the edges the fit misses a point that is left out of it by about 3 meV, on average.", "The bands have a gap of 3.63 eV, against a gap of 2.67 eV in r²SCAN with spin–orbit coupling.", "Within 0.3 eV of their bottom, the conduction bands have minima at the zone-boundary point k = (0, 1, 0) (one valley, shared by 2 bands) and at Γ (one valley). Here k is in the reciprocal axes of the conventional cell. Valleys with a barrier of under 15 meV between them count as one. Where two bands cross, the interpolation can make the crossing look like a valley.", "The sums count the calculated bands' states within 1.2 eV of the band edges, with BoltzTraP2's limit on the Fermi function's argument (fd._FD_XMAX) set to 60. For the second set, our script finds the mean squared velocity at each energy in bins of 0.005 meV, on up to eight randomly shifted k-meshes.", "BoltzTraP2 interpolated the bands from 1,022 k-points that symmetry leaves distinct, and misses further points near the edges by about 1 meV. The crystal's lattice planes lie up to 11.5 Å apart, so each k-point near a band edge was put on a line of 16 across the zone, at right angles to those planes. As a check, the sums were repeated with lines of half as many, and with a Fourier series that is smoother from one line to the next, each time with other random shifts. That changes the given tables of Seebeck coefficients and conductivities by 2% or less, with a coefficient's size taken as at least 86 μV/K and at most 500."]}, "run_times": {"this_property": ["r²SCAN+SOC single point with band energies, 9 runs (24 atoms, 25 k-points): from 15 s (bands at 4 k-points) to 1.8 min (bands at 61 k-points) on 16 vCPUs (Intel Xeon), summing to 9.4 min.", "Gaussian-process model of a hybrid's correction to the bands, 3 runs: 4 to 5 s each on 4 vCPUs (Intel Xeon), summing to 13 s.", "HSE06+SOC single point with band energies, 4 runs (24 atoms, 9 k-points, light settings): from 57 s (bands at 6 k-points) to 3.0 min (bands at 9 k-points) on 32 vCPUs (Intel Xeon), summing to 7.6 min.", "r²SCAN+SOC single point with band energies, 9 runs (24 atoms, 25 k-points): from 89 s to 14 min (both of those: bands at 72 k-points) on 16 vCPUs (Intel Xeon), summing to 41 min.", "BoltzTraP2, band interpolation and Boltzmann transport, 3 runs (24 atoms, 33 bands): from 43 s (535 irreducible k-points) to 51 s (1,022 irreducible k-points) on 4 vCPUs, summing to 2.4 min.", "BoltzTraP2, band interpolation and search for valleys (24 atoms, 33 bands, 378 irreducible k-points): 5 s on 4 vCPUs (Intel Xeon).", "Together these used 18 vCPU-hours."]}}